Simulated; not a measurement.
{"material": "amorphous Si₆₆Ca₃₄ oxynitride with 26% N", "nominal_atomic_percent": {"Ca": 13.77, "N": 15.47, "O": 44.03, "Si": 26.73}, "how_its_cells_were_made": "The learned potential PET-MAD-S 1.6 cooled 6 melts of about 103 atoms (starting temperature 3500 to 4200 K) at 78 to 92 K/ps, with its pressure corrected to DFT's, to 45% of their starting temperature, and then to 300 K in a few ps. VASP, in r²SCAN+rVV10 without spin, then relaxed each glass's atoms and volume at 0 K. Springs kept the hot anions from pairing. So fast a quench leaves more disorder than a real glass has, and the composition may really crystallise or unmix.", "cell": "Number 3 of 6. One cell's values scatter about the glass's.", "atoms_in_the_cell": {"Ca": 14, "N": 16, "O": 44, "Si": 27}, "structure": {"method": "A learned potential's quench, last relaxed in r²SCAN+rVV10 by our DFT code.", "cubic_cell_side_angstrom": 10.929, "positions_angstrom": {"Ca": [[10.39, 2.53, 1.92], [2.12, 8.7, 9.99], [9.31, 9.99, 3.57], [3.89, 2.21, 0.99], [8.93, 7.03, 7.05], [4.17, 6.15, 4.79], [4.53, 3.33, 8.0], [4.51, 9.65, 7.13], [5.98, 2.92, 4.45], [3.9, 5.63, 10.53], [8.57, 9.02, 10.28], [1.57, 8.65, 5.52], [5.94, 9.73, 3.43], [1.02, 0.88, 5.54]], "N": [[0.2, 5.45, 6.94], [0.27, 1.99, 10.69], [1.81, 3.37, 2.35], [9.95, 5.24, 4.48], [0.18, 7.13, 2.7], [2.32, 6.59, 8.76], [10.46, 5.61, 9.25], [8.61, 1.36, 6.75], [1.66, 8.79, 1.54], [8.74, 4.03, 7.64], [10.8, 10.11, 9.76], [6.42, 2.0, 0.96], [7.11, 2.12, 9.12], [2.25, 4.0, 10.62], [6.6, 10.59, 10.49], [4.8, 8.66, 9.62]], "O": [[8.97, 0.68, 0.34], [0.83, 10.06, 3.85], [9.99, 1.1, 4.3], [2.63, 1.9, 9.14], [6.31, 2.97, 6.71], [2.72, 2.07, 4.57], [2.39, 6.04, 1.5], [3.23, 10.54, 5.3], [5.07, 9.24, 1.46], [3.78, 0.0, 10.75], [3.63, 5.02, 6.79], [4.81, 0.84, 8.55], [2.85, 0.27, 2.65], [8.5, 7.28, 3.4], [8.28, 3.03, 4.73], [4.99, 6.3, 8.45], [8.77, 6.46, 0.34], [0.52, 10.26, 6.88], [0.57, 3.25, 8.38], [10.92, 4.87, 0.96], [7.77, 9.97, 5.34], [7.33, 7.72, 8.6], [6.17, 6.54, 10.62], [9.07, 9.64, 7.71], [0.15, 7.37, 10.93], [8.73, 3.97, 2.35], [7.54, 4.29, 10.76], [0.38, 0.18, 1.48], [7.22, 5.2, 4.31], [3.6, 7.66, 6.55], [10.27, 7.84, 5.23], [5.06, 3.61, 10.25], [9.58, 9.06, 1.41], [2.69, 7.46, 3.84], [0.09, 7.99, 8.07], [1.72, 4.56, 4.79], [5.07, 0.95, 3.88], [7.52, 10.75, 2.31], [6.75, 10.63, 7.69], [2.72, 10.21, 8.41], [10.74, 3.01, 5.73], [6.69, 5.94, 1.96], [5.9, 7.48, 4.05], [4.13, 4.1, 3.73]], "Si": [[9.38, 2.07, 5.41], [2.6, 3.57, 3.8], [7.03, 6.57, 3.41], [8.11, 10.63, 6.75], [1.61, 4.53, 1.15], [6.4, 0.58, 9.04], [3.54, 6.41, 7.6], [7.32, 5.73, 0.5], [6.56, 3.0, 10.55], [5.09, 9.73, 10.9], [1.48, 10.31, 2.4], [10.01, 6.89, 3.97], [8.61, 4.37, 3.85], [3.53, 0.67, 4.12], [10.9, 8.22, 1.4], [7.7, 2.73, 7.56], [5.9, 7.43, 9.25], [10.69, 9.67, 8.14], [3.35, 0.47, 9.22], [7.38, 0.62, 0.92], [10.28, 4.32, 8.1], [0.25, 4.6, 5.48], [10.6, 0.47, 10.86], [1.34, 2.83, 9.78], [0.72, 6.44, 8.27], [1.89, 7.3, 2.5], [10.27, 5.94, 10.86]]}}, "density": {"method": "The volume that VASP's r²SCAN+rVV10 gave after the learned potential's quench.", "known_error": "It was 4% from the measured density (root mean square) in 45 oxide glasses and dense films.", "g_per_cm3": 2.86}, "thermal_conductivity": {"method": "Calculated by the harmonic theory of Allen and Feldman, in r²SCAN+rVV10 without spin, by our plane-wave PAW DFT code. That relaxed the cell's atoms again at its volume, to 0.003 eV/Å, and found its force constants by perturbation theory, at 500 eV and Γ. They were interpolated to 4×4×4 wavevectors, with the long-ranged forces of the Born charges. A mode's diffusivity sums its couplings to the others by the heat flux, and we gave that sum's delta function a Gaussian's standard deviation of 1.4 meV, which is four spacings of the lower half of the modes. The modes have Bose–Einstein statistics, and the structure is frozen at every temperature. Anharmonicity, the long free paths of sound waves, any electrons' heat and a film's interfaces are left out.", "known_error": "It usually reads low, and it failed its check on films. For about 55 bulk oxide glasses at room temperature, it gave a median 0.8 of the measured value, and 0.65 to 1.1 for eight in ten. About a quarter of those were measured as diffusivities, which we multiplied by our own heat capacities. For 19 oxide and nitride films the median was 0.8 too, but that range was 0.5 to 1.6, and it predicted the changes between one laboratory's films no better than assuming none. In–Zn and In–Ga–Zn oxides read 0.45 to 0.75, and no oxide of Hf or Zr could be checked. Other temperatures are nearly unchecked, and the cold values can be much lower still, as Si₃N₄'s was at 100 K.", "at_300_k_w_per_m_k": 0.913, "along_x_y_and_z_at_300_k_w_per_m_k": [0.931, 0.961, 0.847], "by_temperature_w_per_m_k": {"100 K": 0.445, "150 K": 0.631, "200 K": 0.758, "250 K": 0.848, "300 K": 0.913, "400 K": 1.0, "500 K": 1.05, "600 K": 1.09}}, "dielectric_response": {"method": "Perturbation theory in r²SCAN+rVV10 by our DFT code, on a shifted 2×2×2 mesh, with the ions' part from the harmonic modes at Γ. One soft mode can dominate that part in a cell.", "known_error": "These weren't themselves checked against measurements. In 356 oxide cells both constants were a median 2% above those of a method in VASP, whose static constant erred by about 25% against measured oxides. That one was 1.6 to 1.8 times too high for five of nine films with much La or Zr, and only 0.4 to 0.6 of the four highest measured constants, those of Nb₂O₅, SrTa₂O₆, LaLuO₃ and a bismuth borate.", "electronic_dielectric_constant": 3.0, "static_dielectric_constant": 8.91, "mean_born_charges_e": {"Ca": 2.41, "N": -2.2, "O": -1.87, "Si": 3.1}}, "run_times": ["r²SCAN+rVV10 relaxation, perturbation theory with a field and Allen–Feldman sums in our DFT code (101 atoms): 401 s on 16 vCPUs (AMD EPYC)."]}